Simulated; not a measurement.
{"formula": "BaHf(AsO4)2", "space_group": "P-3", "property": "band gap", "method": {"name": "HSE06, without phonons or spin–orbit coupling, but for the values that name the coupling", "program": "dft"}, "notes": ["HSE06's band edges were sought on its k-mesh, at points where the ground state's bands lie at or near their edges, and where its own levels pointed to a narrower gap. So a place that symmetry doesn't fix is usually taken from those bands, and is only rough.", "The change that spin–orbit coupling makes to the gap is from HSE06 made self-consistent with it.", "Coordinates of k are in the reciprocal axes of the conventional cell."], "caution": "The crystal's structure or ground state is in some doubt; see the notes after the results.", "structure": {"cell": {"a": 5.273, "c": 7.719}, "sites": [["Ba", "1a", 0, 0, 0], ["Hf", "1b", 0, 0, 0.5], ["As", "2d", "1/3", "2/3", 0.2596], ["O", "2d", "1/3", "2/3", 0.0452], ["O", "6g", 0.0741, 0.3352, 0.3333]], "relaxed_in": "r²SCAN", "starting_structure": "a calculated one from the Alexandria database"}, "values": {"band_gap_eV": 6.12, "gap_type": "indirect", "valence_top_at": "near k = (0.33, 0.33, 0.08)", "conduction_bottom_at": "Γ", "least_direct_gap_eV": 6.16, "least_direct_gap_at": "Γ", "band_gap_with_spin_orbit_eV": 6.12, "gap_type_with_spin_orbit": "direct, or nearly so", "least_direct_gap_with_spin_orbit_eV": 6.12}, "ground_state": {"method": "r²SCAN", "program": "dft", "energy_above_hull_meV_per_atom": 14, "band_gap_eV": 4.94, "band_gap_with_spin_orbit_eV": 4.94, "magnetic_order": "none"}, "notes_on_the_results": {"notes": ["The remaining notes are on the crystal's structure and ground state.", "The crystal lies 14 meV per atom above another structure of this formula, one from OQMD in space group C2/m."], "on_the_method": {"known_error": "In our tests on 19 crystals other than halides to which it gave over 6 eV, HSE06 missed the measured gap, mostly an edge of absorption, by 0.65 eV on average, and was usually too narrow."}}, "run_times": {"this_property": ["HSE06 single point with band energies (12 atoms, 24 k-points, bands at 1 k-point): 10 s on 16 vCPUs (AMD EPYC).", "HSE06+SOC single point with band energies (12 atoms, 24 k-points, bands at 1 k-point): 59 s on 16 vCPUs (AMD EPYC).", "Together these used 18 vCPU-minutes."]}}